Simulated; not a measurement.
{"formula": "Ti4GeC2", "space_group": "Cmcm", "property": "Bader charges", "method": {"name": "r²SCAN, with Bader's analysis of the density", "program": "our DFT code", "known_error": "In our tests on over 100 crystals, our DFT code's and VASP's mean charges of an element differed by 0.01 e in the median, and by about 0.3 e at most, in perchlorates, where our DFT code's match a calculation with all the electrons."}, "notes": ["Sites are numbered by element in the order of the structure's list, and are given only where an element's atoms differ by 0.05 e or more.", "A Bader charge is not an oxidation state: in a salt it's usually smaller, and in an alloy it also counts how the atoms share the space.", "Our own script averages the atoms' charges, and gives any maximum of the density on a bond between two like atoms of a non-metal or metalloid to those atoms.", "Electrons between the atoms, as in an electride, count as an atom's unless the density has a maximum there."], "structure": {"cell": {"a": 3.161, "b": 10.448, "c": 10.94}, "sites": [["Ti", "4a", 0, 0, 0], ["Ti", "4c", 0, 0.4173, 0.25], ["Ti", "8f", 0, 0.2605, 0.6051], ["Ge", "4c", 0, 0.1094, 0.25], ["C", "8f", 0, 0.3653, 0.0603]], "relaxed_in": "r²SCAN", "starting_structure": "a calculated one from the Alexandria database"}, "values": {"mean_charges_e": {"Ti": 1.43, "Ge": -1.61, "C": -2.05}, "charges_of_unlike_sites_e": {"Ti1": 1.65, "Ti2": 1.18, "Ti3": 1.44}, "mean_basin_volumes_Å3": {"Ti": 10.0, "Ge": 22.9, "C": 13.8}}, "ground_state": {"method": "r²SCAN", "program": "our DFT code", "energy_above_hull_meV_per_atom": 32, "magnetic_order": "none"}, "run_times": {"this_property": ["Our DFT code, r²SCAN single point with Bader charges (14 atoms, 576 k-points): 15 s on 16 vCPUs (AMD EPYC)."]}}